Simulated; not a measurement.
{"step": "cyclo[C(CH(CH3)2)CHCH2C(CH3)CHCH]* → cymene* + H*", "abbreviations": {"cymene": "p-cymene, C10H14"}, "face": "Ru(10-15)", "about": "Part of a network of reactions for the thermal atomic layer deposition of Ru on itself. The slab was cut from the crystal at rev-vdW-DF2's lattice (a = 2.711, c = 4.276 Å), and is 7.2 Å thick, with its lowest 50% of atoms held. It has narrow (0001) terraces, between steps of both close-packed sorts. In rev-vdW-DF2's tests of this slab with Cl, CO and an adatom, a finer k-mesh than the energies' moved an energy of adsorption by up to 0.01 eV (0.6%), a wider cell (where the site was the same) by 0.01 eV (0.6%), and more held layers by 0.13 eV (7.0%), where the percentages are of those energies' mean size.", "method": "Plane-wave PAW DFT in our DFT code. rev-vdW-DF2 made the structures and vibrations, from starts that learned potentials proposed, and r²SCAN+rVV10, optB88-vdW and RPBE are single points on those structures. optB88-vdW is close kin to rev-vdW-DF2, so their agreement shows little, and RPBE has no dispersion, so it binds large fragments too weakly. A star marks what is adsorbed. Each fragment is alone in its cell on a clean face, where a film that grows is crowded and rough. Energies are electronic, with no zero-point energy unless they say so. The slab is Ru100, with its lowest 50 atoms held, in a cell of 1.69 nm² by 25 Å, with a dipole correction. Its k-mesh is 2×2 shifted for structures and 2×2 shifted for energies, which are extrapolated from a Gaussian smearing of 0.2 eV. Each energy had a search for lower electronic states. rev-vdW-DF2's also tested for a magnet, and the other methods have spin only where it found one. Wavenumbers are with the slab held still, so by the reduced mass the stretch of a bond to one of its atoms is too low, by up to about half where that atom is much the lighter. Reactants and products are each at their lowest found, and apart, from runs that aren't among those timed here. Atoms count as bonded within 1.22 times the sum of their covalent radii plus 0.1 Å, and hollows of different stacking aren't told apart.", "search": "The learned potential PET-MAD began 18 scans and 40 guesses with the bonds half made, and refined the lowest, which it also tried at 24 other places. Another learned potential climbed from 32 copies of the lowest tops. DFT tried 4 of the lowest paths, and a lower one may exist. Moves between sites and conformers are taken to be faster than the step. One calculator jumped between all these structures, which is the likely cause of any warning on its trajectory's energy.", "known_errors": ["Against 15 barriers of small molecules on Ru, Rh, Ir and NiAl, derived from measurements (three are those of functionals that match molecular beams, one of them RPBE), the mean absolute error was 0.41 eV (46% of the mean size) in rev-vdW-DF2, 0.50 (55%) in r²SCAN+rVV10, 0.35 (39%) in optB88-vdW and 0.16 (18%) in RPBE. On average rev-vdW-DF2 put the 7 from the gas 0.56 eV (77%) too low, the 5 splittings on the surface 0.29 eV (31%) too low and the 3 recombinations 0.28 eV (22%) too high. In rev-vdW-DF2, 29 differences between them of over 0.2 eV (0.87 on average) were 58% off, and 86% had the right sign. So rev-vdW-DF2 missed our pass mark (0.2 eV and 25%, with differences under 50% off and 85% right in sign). RPBE met it. Trends between faces are barely tested. No measured case had a halogen, a precursor or a large ligand, or was on Mo or a silicide.", "A random 162 steps were searched again on PET-MAD alone, about three times as hard and from another seed. In rev-vdW-DF2 its top was over 0.1 eV lower (about 14% of a typical barrier) in 24, and that much higher in 11. Only 10 of the lower ones were converged saddles that lead to the products, and those were at most 0.5 eV lower.", "As a test of the program alone, VASP made r²SCAN+rVV10 single points on the same structures for 1099 steps of smaller fragments without spin. Its barriers differed from our DFT code's by a mean 0.004 eV (0.6% of their mean size), and by at most 0.03."], "outcome": "The top is a saddle that was converged on DFT's forces, with a negative curvature along its mode. DFT relaxations from its two sides gave the structures before and after it. Those could stop at 0.05 eV/Å, so either may be a shelf and no true minimum.", "top_above_the_reactants_eV": {"rev-vdW-DF2": 0.49, "r²SCAN+rVV10": 0.55, "optB88-vdW": 0.53, "RPBE": 0.43, "range": "0.12 eV, 24% of their mean size (0.06 eV without RPBE)"}, "reaction_energy_eV": {"rev-vdW-DF2": -0.49, "r²SCAN+rVV10": -0.57, "optB88-vdW": -0.44, "RPBE": -0.36, "range": "0.21 eV, 45% of their mean size (0.13 eV without RPBE)", "signs": "agree"}, "rates": {"about": "By transition-state theory, at kT/h over the highest in free energy of the top and the two sides, with no tunnelling, diffusion or count of equivalent paths. Where two fragments meet, a constant is per site, and is to be multiplied by both coverages. The adsorbate's atoms vibrate harmonically on a rigid slab, with imaginary modes and those under 50 cm⁻¹ raised to that, which understates the entropy of what is loosely bound.", "°C": [200, 300, 400], "forward": {"rev-vdW-DF2_zero_point_change_to_the_top_eV": -0.1, "rev-vdW-DF2_prefactor_over_the_top_at_300_°C_per_s": "6.1e+12", "log10_rate_constant_per_s": {"rev-vdW-DF2": [8.7, 9.4, 10.0], "r²SCAN+rVV10": [8.0, 8.9, 9.5], "optB88-vdW": [8.2, 9.0, 9.6], "RPBE": [9.2, 9.9, 10.4], "range": [1.2, 1.0, 0.9], "range_without_RPBE": [0.7, 0.5, 0.5]}}, "backward": {"rev-vdW-DF2_zero_point_change_to_the_top_eV": 0.02, "rev-vdW-DF2_prefactor_over_the_top_at_300_°C_per_s": "5.5e+12", "log10_rate_constant_per_s": {"rev-vdW-DF2": [2.0, 3.9, 5.2], "r²SCAN+rVV10": [0.6, 2.7, 4.2], "optB88-vdW": [2.1, 4.0, 5.3], "RPBE": [4.0, 5.6, 6.6], "range": [3.4, 2.9, 2.4], "range_without_RPBE": [1.5, 1.3, 1.1]}}}, "in_rev-vdW-DF2": {"apart": {"cyclo[C(CH(CH3)2)CHCH2C(CH3)CHCH]*": "C to 1 Ru (×5); H to 1 Ru", "cymene*": "C to 1 Ru (×6); H to 1 Ru", "H*": "H to 2 Ru"}, "along_the_path": {"before": {"eV_against_the_top_on_the_structures_mesh": -0.42, "parting_C23–H24_Å": 1.11, "bonded": "C to 1 Ru (×5)"}, "top": {"eV_against_the_top_on_the_structures_mesh": 0.0, "parting_C23–H24_Å": 1.26, "bonded": "C to 1 Ru (×6); H to 1 Ru"}, "after": {"eV_against_the_top_on_the_structures_mesh": -0.67, "parting_C23–H24_Å": 2.99, "bonded": "C to 1 Ru (×6); H to 1 Ru"}}, "at_the_top": {"bonds_to_the_slab_Å": {"C5–Ru(s)": [2.15], "C6–Ru(s)": [2.31], "C8–Ru(s)": [2.27], "C10–Ru(s)": [2.16], "C21–Ru(s)": [2.23], "C23–Ru(s)": [2.42], "H24–Ru(s)": [1.97]}, "own_bonds_Å": {"C1–C5": 1.5, "C5–C6": 1.42, "C6–C8": 1.47, "C8–C10": 1.43, "C10–C11": 1.52, "C11–H12": 1.15, "C11–C13": 1.54, "C11–C17": 1.53, "C10–C21": 1.44, "C5–C23": 1.48, "C21–C23": 1.5, "C23–H24": 1.26}, "bader_charge_e": -0.22, "bader_charges_e": {"C1": 0.03, "C5": -0.09, "C6": -0.1, "C8": -0.11, "C10": -0.09, "C11": 0.07, "C13": 0.03, "C17": 0.02, "C21": -0.12, "C23": -0.05}, "work_function_eV": {"clean": 4.87, "with_it": 4.07}, "d_band_centre_of_the_bonded_atoms_when_clean_eV": -1.33, "largest_move_of_a_slab_atom_Å": 0.13, "wavenumbers_cm-1": "132i 42 58 86 97 121 164 203 212 218 243 279 299 323 347 366 404 427 461 490 549 621 656 728 788 806 834 856 867 902 918 939 947 971 1001 1009 1023 1062 1102 1121 1140 1158 1227 1240 1254 1291 1297 1319 1350 1353 1367 1370 1418 1422 1424 1427 1435 1439 1447 1457 1467 2413 2898 2932 2934 2938 2950 2997 2997 3008 3013 3027 3059 3067 3094", "structure_Å": "C1 0.00 0.00 2.86; H2 -1.02 0.17 2.47; H3 -0.10 -0.28 3.92; H4 0.56 0.94 2.81; C5 0.70 -1.09 2.09; C6 2.11 -1.13 1.93; H7 2.69 -0.24 2.17; C8 2.84 -2.41 1.89; H9 3.91 -2.36 2.08; C10 2.13 -3.64 2.06; C11 2.78 -4.91 2.60; H12 2.78 -5.71 1.78; C13 1.91 -5.54 3.70; H14 2.38 -6.46 4.07; H15 0.90 -5.78 3.34; H16 1.81 -4.83 4.55; C17 4.22 -4.72 3.08; H18 4.25 -4.04 3.94; H19 4.63 -5.69 3.39; H20 4.87 -4.33 2.29; C21 0.77 -3.60 1.62; H22 0.18 -4.52 1.63; C23 -0.02 -2.32 1.70; H24 -0.52 -2.13 0.56; H25 -1.01 -2.42 2.19; Ru(s) 0.91 -0.90 -0.03; Ru(s) 2.19 -3.33 -0.08"}}, "notes": ["Whatever has over nine atoms other than H is in a wider cell than the rest. Each energy is taken against its own cell's clean slab."], "run_times": ["a search for a fragment's poses with the learned potential PET-MAD (125 atoms): 1,192 s on 16 vCPUs (Intel Xeon).", "a search for a step's saddles with the learned potential PET-MAD (125 atoms): 1,223 s on 16 vCPUs (Intel Xeon).", "rev-vdW-DF2 search for a saddle and its ends in our DFT code, with the learned potential PET-MAD choosing the steps, 2 runs (125 atoms): 1,204 to 2,217 s each on 16 vCPUs (AMD EPYC).", "rev-vdW-DF2 relaxation of a slab in our DFT code (100 atoms): 60 s on 16 vCPUs (AMD EPYC).", "rev-vdW-DF2 single point on a slab in our DFT code, with a search for lower electronic states, 3 runs (100 to 125 atoms): 44 to 1,868 s each on 16 vCPUs (AMD EPYC, Intel Xeon).", "r²SCAN+rVV10 single point on a slab in our DFT code, with a search for lower electronic states, 2 runs (100 to 125 atoms): 226 to 482 s each on 16 vCPUs (AMD EPYC, Intel Xeon).", "optB88-vdW single point on a slab in our DFT code, with a search for lower electronic states, 2 runs (100 to 125 atoms): 54 to 310 s each on 16 vCPUs (AMD EPYC, Intel Xeon).", "RPBE single point on a slab in our DFT code, with a search for lower electronic states, 2 runs (100 to 125 atoms): 50 to 59 s each on 16 vCPUs (AMD EPYC, Intel Xeon).", "searches for saddles and their ends with a learned potential, and not DFT (125 atoms): 21 s on one shared H100.", "rev-vdW-DF2 force constants of an adsorbate by finite differences in our DFT code, 5 runs (125 atoms): 1,187 to 4,030 s each on 16 vCPUs (AMD EPYC, Intel Xeon)."]}